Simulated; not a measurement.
{"formula": "ScCoPtGa", "space_group": "F-43m", "property": "optical response and colour of a metal", "method": {"name": "r²SCAN", "program": "dft", "known_error": "In our tests on 21 metals, its reflectance near 633 nm missed the measured one by 4 percentage points in the median, but by 19 to 28 in copper, TiN and AuAl₂, and in an earlier test by 38 in VN."}, "notes": ["The spectrum is that of independent particles, without local fields or spin–orbit coupling. The free electrons' damping isn't calculated, but taken as 0.1 eV. The transitions between bands are smeared by 0.1 eV, and their lifetimes, which would smooth peaks and dips, are left out.", "A reflectance is a flat surface's at normal incidence, and the colour is that of its mirror reflection in daylight. They and ε are means over polarisations. The film is free-standing and has that mean ε, and the sunlight is AM1.5G. The sphere is far smaller than the wavelength, and a value for a range is a mean over photon energy. The dip is the lowest clear local minimum from 390 to 750 nm, and its place is only rough.", "These are the figures of the magnetic order that is given, and can change much with that order. The plasma energy and colour can be far off if the moments are false. Its magnetic order, with its orbitals, has less symmetry than the structure, and so adds to any difference between polarisations. Domains, or warmth, would average that part out.", "The lowest plasmon is taken as the first energy at which ε₁ rises through zero with an ε₂ under 2, or under 5 if that zero is sharp. The strongest peak of energy loss can lie far higher. Over 8 eV ε₁ often grazes zero, so the plasmon can be many eV wide, and another zero could have counted. Its energy hasn't been tested against measurement.", "The remaining notes are on the crystal's structure and ground state.", "r²SCAN puts the magnetic metals Cr, Fe and Co too low in energy beside many of their compounds, so one that has been made can seem unstable, most of all where that element is among its competing phases.", "r²SCAN can give a metal moments that are too large, or that the real one lacks, and can choose the wrong order."], "caution": "The crystal's structure or ground state is in some doubt; see the notes after the results.", "values": {"unscreened_plasma_energy_of_free_electrons_eV": 4.15, "polarisation_of_plasmon_and_onset": "in the direction in which the crystal conducts best", "lowest_plasmon_eV": 14.59, "interband_onset_eV": null, "reflectance_percent": {"450 nm": 44, "550 nm": 47, "633 nm": 48, "650 nm": 50}, "permittivity_at_633_nm": {"ε1": 2.4, "ε2": 17}, "dip_in_reflectance": {"wavelength_nm": 600, "reflectance_percent": 46}, "interband_ε2": {"0.5 eV": 44, "0.75 eV": 10, "1 eV": 8.1, "1.25 eV": 20, "1.5 eV": 25, "2 eV": 16, "3 eV": 12, "5 eV": 11}, "colour_CIELAB": {"L*": 75, "a*": -3, "b*": 2, "C*": 4}, "sunlight_absorbed_by_an_opaque_piece_percent": 48, "daylight_through_a_10_nm_film_percent": 26, "width_of_hyperbolic_range_eV": null, "absorption_of_a_small_sphere_in_water_um2_per_um3": {"400 to 700 nm": 15, "700 to 1350 nm": 5.3}, "mean_interband_ε2_from_800_to_2500_nm": 18}, "structure": {"cell": {"a": 6.205}, "sites": [["Sc", "4a", 0, 0, 0], ["Co", "4c", 0.25, 0.25, 0.25], ["Pt", "4d", 0.75, 0.75, 0.75], ["Ga", "4b", 0.5, 0.5, 0.5]], "relaxed_in": "r²SCAN", "starting_structure": "a calculated one from the Open Quantum Materials Database"}, "ground_state": {"method": "r²SCAN", "program": "dft", "energy_above_hull_meV_per_atom": 89, "magnetic_order": "antiferromagnetic"}, "notes_on_the_results": {"notes": ["The free electrons' plasma energy is 4.15 eV (4.3 along a, 4.3 along b and 3.8 along c). The plasmon is given for light polarised in the direction in which the crystal conducts best. That polarisation's ε₁ first rises through zero at 0.98 eV, but with an ε₂ of 11 that is too damped to count as a plasmon. The lowest zero that is sharp, or has little loss, is the plasmon at 14.59 eV.", "Up to 8 eV, the mean ε₂ of the transitions between bands has local peaks of 25 at 1.5 eV, 14 at 4.3 eV and 9.5 at 6.4 eV. For light polarised in the direction in which the crystal conducts best, the ε₂ of the transitions between bands is already over 1 at 0.3 eV, the lowest energy that is looked at, so no onset is given. A clear window, in which it stays under 1 just above the plasmon, is looked for only where the plasmon lies under 5 eV.", "Between 0.5 and 5 eV, a small sphere of it in water absorbs with its most prominent peak at 0.92 eV, where its cross-section for each volume is 8.3 μm² per μm³ and ε is −4.8 + 11i for the polarisation that absorbs most. By 5 eV that cross-section has risen further, to 47. The sphere's plasmon needs ε₁ near −3.5 and a small ε₂.", "From 6.02 eV to 6.28 eV, ε₁ is negative for one polarisation and positive for another, and that is the widest of several such stretches. But to count as hyperbolic it has to be larger in size than ε₂ in both, and no such range is 0.05 eV wide. Within that stretch it comes nearest at 6.08 eV, where ε is −0.51 + 9.1i along c and 0.51 + 8.9i along b.", "The order of its spins splits polarisations that the structure makes alike, so its contrast between polarisations and any hyperbolic range may owe something to that order, and aren't given as values.", "The remaining notes are on the crystal's structure and ground state.", "In its magnetic order, a distortion strains the crystal by up to 0.2%, which is averaged out in the structure that is given."]}, "run_times": {"this_property": ["r²SCAN single point with independent-particle optics (8 atoms, 720 k-points, 180-point k-mesh for the optics, 127 bands, k·p interpolation between the k-points, spin-polarised): 4.7 min on 4 vCPUs (Intel Xeon)."]}}